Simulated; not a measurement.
{"formula": "C20H5F5", "space_group": "P-1", "property": "orbital make-up of the electronic states", "method": {"name": "r²SCAN+rVV10, with Löwdin's projections of the states", "program": "our DFT code", "known_error": "In our tests on 61 crystals, our DFT code and VASP agreed within 0.05 eV on a centre and 1 point on a share nine times in ten, but another choice of orbitals often changes a share by 10 to 60% of itself, and typically moves a centre by 0.1 eV, or by 0.3 for an early metal's d and 0.7 for a metal's p."}, "notes": ["Our DFT code projects the states on free atoms' orbitals, made orthogonal by Löwdin's method, and our own script averages over energy, so counts and shares are approximate.", "A shell's centre is the mean energy of the middle 80% of its filled states, over all its element's atoms, and its marks are the means around their 10% and 90% points. Its count includes its share of the bonds, so a formally empty shell has one too.", "Energies are from the valence-band top, and states are counted down to −12 eV. A shell may have gaps between its marks, so its centre is a mean and needn't be a level. Weight in a distant band can pull a mark far out, and the centre too.", "The shares of the highest filled and the lowest empty state are means over any states that are degenerate with them. Those within 0.3 eV can differ, since a flatter band nearby can outweigh that state.", "The rest of the states lies in shells that aren't named, such as most elements' outer s, or in no orbital, as between the atoms.", "The remaining notes are on the crystal's structure and ground state.", "In a crystal of molecules, the gap in r²SCAN+rVV10 was typically 35 to 45% narrower than by G₀W₀ in our tests."], "caution": "Some of these results are doubtful; see the notes after them.", "structure": {"cell": {"a": 7.294, "b": 7.71, "c": 13.869, "alpha": 89.27, "beta": 96.71, "gamma": 112.35}, "sites": [["C", "2i", 0.0713, 0.0162, 0.2204], ["C", "2i", 0.0906, 0.1588, 0.2855], ["C", "2i", 0.1267, 0.0581, 0.1275], ["C", "2i", 0.1668, 0.3467, 0.258], ["C", "2i", 0.1829, 0.4916, 0.3229], ["C", "2i", 0.195, 0.6202, 0.3774], ["C", "2i", 0.2032, 0.2442, 0.0998], ["C", "2i", 0.2114, 0.7654, 0.4335], ["C", "2i", 0.2241, 0.3882, 0.1642], ["C", "2i", 0.2294, 0.9042, 0.4825], ["C", "2i", 0.2527, 0.0555, 0.5347], ["C", "2i", 0.2415, 0.5868, 0.8454], ["C", "2i", 0.26, 0.733, 0.9073], ["C", "2i", 0.2719, 0.1946, 0.5839], ["C", "2i", 0.2891, 0.34, 0.6402], ["C", "2i", 0.3015, 0.4696, 0.6939], ["C", "2i", 0.3173, 0.6179, 0.7556], ["C", "2i", 0.3535, 0.9166, 0.8798], ["C", "2i", 0.4137, 0.8054, 0.731], ["C", "2i", 0.4322, 0.9531, 0.792], ["H", "2i", 0.0137, 0.872, 0.2426], ["H", "2i", 0.0487, 0.1275, 0.3579], ["H", "2i", 0.1111, 0.946, 0.0769], ["H", "2i", 0.2457, 0.2767, 0.0274], ["H", "2i", 0.2832, 0.5332, 0.1434], ["F", "2i", 0.1478, 0.4116, 0.8725], ["F", "2i", 0.1885, 0.6991, 0.9927], ["F", "2i", 0.3703, 0.0587, 0.9383], ["F", "2i", 0.4921, 0.8422, 0.6481], ["F", "2i", 0.5281, 0.1296, 0.7686]], "relaxed_in": "r²SCAN+rVV10", "starting_structure": "a measured one from the Crystallography Open Database"}, "values": {"filled_shells": {"C 2p": {"electrons_per_atom": 2.6, "centre_eV": -5.1, "lower_mark_eV": -10.0, "upper_mark_eV": -1.0}, "H 1s": {"electrons_per_atom": 0.7, "centre_eV": -6.07, "lower_mark_eV": -10.1, "upper_mark_eV": -3.6}, "F 2p": {"electrons_per_atom": 5.0, "centre_eV": -6.93, "lower_mark_eV": -9.8, "upper_mark_eV": -4.3}}, "shares_within_0.3_eV_of_the_valence_band_top_percent": {"C 2p": 97, "F 2p": 3, "the rest": 1}, "shares_within_0.3_eV_of_the_conduction_band_bottom_percent": {"C 2p": 96, "F 2p": 2, "the rest": 2}, "shares_of_the_highest_filled_state_percent": {"C 2p": 98, "F 2p": 2, "the rest": 1}, "shares_of_the_lowest_empty_state_percent": {"C 2p": 96, "F 2p": 3, "the rest": 2}}, "ground_state": {"method": "r²SCAN+rVV10", "program": "our DFT code", "energy_above_hull_meV_per_atom": 555, "magnetic_order": "none"}, "notes_on_the_results": {"notes": ["What a shell has below the lowest energy that is counted, as in the 2s bands of N, O and F, is left out, so its count can be short. That limit may run through a band here, so the marks and centres of H 1s may depend on it.", "The remaining notes are on the crystal's structure and ground state.", "Its volume ends 7% smaller than in the measured structure from which it began. The calculation leaves out thermal and zero-point expansion."]}, "run_times": {"this_property": ["Our DFT code, r²SCAN+rVV10 single point with density of states (60 atoms, 48 k-points, 288-point k-mesh for the density of states): 4.0 min on 16 vCPUs (AMD EPYC)."]}}